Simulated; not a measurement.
{"formula": "BaYb2CuO5", "space_group": "Pnma", "property": "a calculation that gave no result", "of": "relaxed structure and ground state", "method": {"name": "optB86b-vdW", "program": "VASP 6.6.1", "in_general": "The crystal is relaxed with density functional theory in VASP, a plane-wave PAW code, using optB86b-vdW, a nonlocal van der Waals functional, with spin. DFT starts from a learned potential's guess (PET-MAD or PET-OMat) where that lies near the starting structure, and from the starting structure too where the guess goes far. A few collinear magnetic orders are tried wherever a moment survives, and the relaxation keeps the starting symmetry unless such an order lowers it. All this is at 0 K, for perfectly ordered crystals, without zero-point energy, spin–orbit coupling or a Hubbard U. VASP gives the energies, forces and stresses, and our own optimiser moves the atoms and the cell, with the stress corrected for the finite cutoff."}, "notes": ["Its times may leave out other runs that it had begun."], "structure": {"relaxed_in": null, "starting_structure": "a measured one from the Crystallography Open Database", "before_relaxation": {"space_group": "Pnma", "cell": {"a": 12.065, "b": 5.615, "c": 7.057}, "sites": [["Ba", "4c", 0.0952, 0.25, 0.0708], ["Yb", "4c", 0.2116, 0.25, 0.6176], ["Yb", "4c", 0.4262, 0.25, 0.8972], ["Cu", "4c", 0.3406, 0.25, 0.2874], ["O", "4c", 0.3989, 0.25, 0.5847], ["O", "8d", 0.0671, 0.5065, 0.6649], ["O", "8d", 0.2279, 0.0025, 0.3594]]}}, "notes_on_the_results": {"notes": ["It was stopped before it finished."]}, "run_times": {"this_calculation": ["The learned potential PET-MAD, first guess at the structure, which DFT may not use (36 atoms): 11 s on 4 vCPUs (Intel Xeon).", "VASP, optB86b-vdW single point (36 atoms, 12 k-points, spin-polarised, light settings): 2.2 h on 32 vCPUs (AMD EPYC).", "The learned potential PET-OMat, finite-difference Hessian to precondition DFT's relaxation (36 atoms): 18 s on 4 vCPUs (Intel Xeon).", "VASP, optB86b-vdW relaxation, unfinished (36 atoms, 48 k-points, spin-polarised): 10 h on 32 vCPUs (AMD EPYC).", "Together these used 391 vCPU-hours."]}}